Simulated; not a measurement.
{"formula": "SrMgRu2O8", "space_group": "P-3m1", "property": "effective masses", "method": {"name": "r²SCAN without spin–orbit coupling or phonons, as the bare bands' conductivity masses, averaged over each edge's carriers at 300 K", "program": "The DFT code and BoltzTraP2 26.3.1"}, "notes": ["A carrier's mass is the harmonic mean over directions.", "The distance to the next band is the least at one k-point, among the states within 0.1 eV of the edge.", "The masses are averaged over magnetic domains.", "The moments are held in their order, which a real crystal may have lost at 300 K. Another order, even of nearly the same energy, can halve or double a heavy mass.", "The remaining notes are on the crystal's structure and ground state.", "r²SCAN can choose the wrong magnetic order, or give one to a crystal that really has none."], "caution": "Some of these results are doubtful; see the notes after them.", "values": {"electron_mass_mₑ": 5.0, "electron_masses_by_direction_mₑ": {"in the ab plane": 4.2, "along c": 8.5}, "electron_density_of_states_mass_mₑ": 4.9, "effective_density_of_conduction_states_at_300_K_per_cm3": 2.8e+20, "distance_to_the_next_conduction_band_of_its_spin_eV": 0.03, "hole_mass_mₑ": 7.1, "hole_masses_by_direction_mₑ": {"in the ab plane": 5.3, "along c": 20}, "hole_density_of_states_mass_mₑ": 9.5, "effective_density_of_valence_states_at_300_K_per_cm3": 7.4e+20, "distance_to_the_next_valence_band_of_its_spin_eV": 0.02}, "structure": {"cell": {"a": 5.657, "c": 6.851}, "sites": [["Sr", "1a", 0, 0, 0], ["Mg", "1b", 0, 0, 0.5], ["Ru", "2d", "1/3", "2/3", 0.2375], ["O", "2d", "1/3", "2/3", 0.9815], ["O", "6i", 0.1587, 0.8413, 0.3034]], "relaxed_in": "r²SCAN", "starting_structure": "a calculated one from the Alexandria database"}, "ground_state": {"method": "r²SCAN", "program": "dft", "energy_above_hull_meV_per_atom": 129, "magnetic_order": "antiferromagnetic"}, "notes_on_the_results": {"notes": ["The gap of these bands, 1.12 eV, is well under HSE06's, 2.42, so their edges may be other states than the real ones, or have other shapes.", "The magnetic cell is twice as large as the crystal's primitive cell. That folds the bands, so the next band can be the same one, brought from another wavevector.", "The remaining notes are on the crystal's structure and ground state.", "Without a U, the gap in r²SCAN of a compound with moments on an open d shell can be several times too narrow.", "The ground state leaves out spin–orbit coupling, which is strong on Ru, and can change or remove the moments, and with them the order and any gap."], "on_the_method": {"known_error": "We have no test on magnets or on bands as narrow as its electrons' and holes', whose masses depend strongly on the functional, and whose real carriers often hop as small polarons."}}, "run_times": {"this_property": ["r²SCAN single point with band energies, 6 runs (24 atoms, 144 k-points, spin-polarised): from 16 s (bands at 1 k-point) to 96 s (bands at 320 k-points) on 16 vCPUs (AMD EPYC), summing to 5.3 min.", "BoltzTraP2, band interpolation and Boltzmann transport (24 atoms, 16 bands, 300 irreducible k-points): 7 s on 4 vCPUs (AMD EPYC).", "Together these used 85 vCPU-minutes."]}}